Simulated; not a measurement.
{"molecule": "Se(SMe)2", "what": "The cross section and rate for the ionisation of bis(methanethiolato)selenium by electrons, with its polarisability, in the gas", "formula": "C2H6S2Se", "ligands": {"SMe": "methanethiolato"}, "about": "Each species is calculated as one molecule in vacuum, in its lowest form found. Molecules are chosen to fill series, and some have never been made.", "series": ["The ions of M(SMe)2, in the gas", "The ions of Se(SMe)X, in the gas", "The ions of SeX2, in the gas", "The ions of SeH₂₋ₙ(SMe)ₙ, in the gas", "The ions of SeMe₂₋ₙ(SMe)ₙ, in the gas", "The ions of SeCl₂₋ₙ(SMe)ₙ, in the gas"], "method": {"structure": "The lowest form found of the neutral, a singlet, from starts that the learned potential OrbMol-v2 proposed. It was relaxed in ωB97X-D3(BJ), in PySCF.", "cross_section": "The binary-encounter-Bethe (BEB) model of Kim and Rudd (Phys. Rev. A 50, 3954), a formula with no fitted constant, on the binding and kinetic energies of Hartree–Fock orbitals from PySCF 2.15.1. Those are in def2-TZVP. The level with the largest share (95%) of the orbital that ωB97X-D3(BJ)'s ion lacks is moved to ωB97M-V's vertical ionisation energy, as is any that lies above that, and the others keep Hartree–Fock's energies, which are often too deep. The rates depend strongly on those levels, so they're rougher than the peak. It's the total over all the ions that a collision gives, but leaves out excitation followed by autoionisation. Orbitals of like energies are listed together. Atoms beyond Ne have that basis uncontracted, and SBKJC core potentials, after Huo and Kim (Chem. Phys. Lett. 319, 576). Ionisation from those cores is left out.", "on_G₀W₀'s_levels": "The same sum, on ωB97X-D3(BJ)'s orbitals in that basis, with their binding energies from PySCF's G₀W₀ (density-fitted, by analytic continuation), and with no level moved. Each estimates a band of the photoelectron spectrum, without spin–orbit coupling, though beyond about 20 eV a real band often breaks up into satellites. Levels that DFT puts deeper than 40 eV only keep DFT's energies, and are marked so. A level's make-up is Löwdin's, in the free atoms' orbitals.", "dipole_and_polarisability": "ωB97M-V without its VV10 term, in PySCF, with all electrons in x2c-TZVPPall and diffuse functions. The polarisability is the electronic part alone, from the dipole in small static fields."}, "checks_against_measurements": ["On 13 measured peak cross sections of main-group molecules (etchants, CO2 and halides of Si, Ga, Ge and Sn), BEB on Hartree–Fock's levels is off by a mean of 1.54 Å² (20.6%), and it misses the limits that were set beforehand (20% in values, 50% in their differences, and 85% of those with the right sign). Its mean signed error is -9.8%, and its largest is 3.71 Å². Its differences between related molecules are 38% off, and 10 of the 11 that are clearly not zero have the right sign. On those 13, BEB on G₀W₀'s levels is off by 22.7%, and misses the limits too. On 7 more (alcohols, oxides of nitrogen and C2H2), which are too few to judge, the two are off by 12.5% and 20.6%, or 16.1% and 19.5% with a rough value for SiMe4.", "The rates, and the cross sections away from the peak, aren't checked.", "On 240 measured photoelectron bands up to 20 eV, of 50 small closed-shell molecules with no metal (matched in order), G₀W₀ is off by a mean of 0.24 eV (1.6%) and at most 1.0 eV, which passes the limit of 3% that was set beforehand. On 58 measured first bands of closed shells, many with heavy atoms, G₀W₀ is off by a mean of 0.15 eV (1.3%) and at most 0.5 eV, which passes the limit of 3% that was set beforehand. Radicals' aren't checked.", "On 16 measured polarisabilities (of hydrides, halides, three metallocenes and OsO4), ωB97M-V is off by a mean of 0.31 Å³ (3.6%), which passes the limit of 6% that was set beforehand, as do its trends. It had no case like this one, so this counts as unchecked."], "vertical_ionisation_energy_eV": {"ωB97M-V": 8.61, "PBE0-D3(BJ)": 8.4, "r²SCAN-D4": 8.25, "B2GP-PLYP-D3(BJ)": 8.6, "CCSD(T)": 8.63}, "Hartree–Fock_orbitals_[binding_eV,kinetic_eV,electrons]": [[9.1, 20.1, 2, "moved to the ionisation energy"], [9.8, 20.6, 4], [12.3, 19.8, 4], [13.5, 24.5, 2], [14.6, 23.1, 2], [16.1, 25.7, 4], [16.4, 23.7, 4], [21.0, 19.0, 2], [23.4, 23.0, 2], [25.8, 25.1, 2], [28.3, 23.6, 2], [29.4, 15.5, 2], [306.3, 435.9, 4]], "BEB_cross_section_Å²": {"10 eV": 0.423, "12 eV": 1.63, "15 eV": 3.86, "20 eV": 7.82, "30 eV": 13.0, "50 eV": 16.8, "70 eV": 17.2, "100 eV": 16.2, "200 eV": 12.2, "500 eV": 6.91, "1000 eV": 4.12}, "its_peak": {"eV": 64, "Å²": 17.2}, "BEB_rate_coefficient_for_Maxwellian_electrons_m³_per_s": {"kT = 2 eV": {"value": 8e-16, "with_the_methods'_highest_and_lowest_ionisation_energies": [8e-16, 9.1e-16]}, "kT = 3 eV": {"value": 5.4e-15, "with_the_methods'_highest_and_lowest_ionisation_energies": [5.4e-15, 5.8e-15]}, "kT = 5 eV": {"value": 3e-14, "with_the_methods'_highest_and_lowest_ionisation_energies": [3e-14, 3.1e-14]}, "kT = 10 eV": {"value": 1.4e-13, "with_the_methods'_highest_and_lowest_ionisation_energies": [1.4e-13, 1.4e-13]}}, "on_G₀W₀'s_levels": {"G₀W₀_levels_[binding_eV,kinetic_eV,electrons,make-up]": [[8.7, 20.8, 2, "52% S 3p, 39% Se 4p"], [9.3, 21.0, 4, "66% S 3p, 23% Se 4p"], [11.7, 20.6, 4, "45% S 3p, 29% Se 4p"], [12.7, 25.0, 2, "44% S 3p, 30% C 2p"], [13.8, 23.4, 2, "37% S 3p, 32% C 2p"], [15.1, 25.1, 6, "55% C 2p, 31% H 1s"], [15.3, 23.3, 2, "49% C 2p, 25% H 1s"], [18.7, 20.4, 2, "35% S 3s, 22% Se 4s"], [20.6, 24.5, 2, "35% S 3s, 20% H 1s"], [22.7, 26.4, 2, "32% C 2s, 31% Se 4s"], [24.3, 22.9, 2, "37% S 3s, 32% C 2s"], [25.1, 14.1, 2, "38% S 3s, 27% Se 4s"], [280.3, 435.5, 4, "99% C 1s", "DFT's"]], "BEB_cross_section_Å²": {"10 eV": 0.594, "12 eV": 1.94, "15 eV": 4.52, "20 eV": 9.06, "30 eV": 14.9, "50 eV": 18.8, "70 eV": 19.0, "100 eV": 17.8, "200 eV": 13.3, "500 eV": 7.48, "1000 eV": 4.45}, "its_peak": {"eV": 62, "Å²": 19.1}, "BEB_rate_coefficient_for_Maxwellian_electrons_m³_per_s": {"kT = 2 eV": 9.6e-16, "kT = 3 eV": 6.4e-15, "kT = 5 eV": 3.5e-14, "kT = 10 eV": 1.6e-13}, "agreement": "Its first level, at 8.69 eV, is 1% above ωB97M-V's vertical ionisation energy. Its peak is 11% above that on Hartree–Fock's levels, and its rate at kT = 3 eV is 18% above theirs."}, "in_ωB97M-V": {"dipole_moment_D": 0.92, "mean_polarisability_Å³": 14.8}, "atoms_in_ωB97X-D3(BJ)_Å": "Se 0.000 0.000 0.000; C 2.828 -1.144 -0.450; S 1.507 -1.368 0.758; H 3.658 -1.780 -0.133; H 2.497 -1.442 -1.444; H 3.153 -0.104 -0.454; C 0.421 1.933 2.364; S 0.795 1.930 0.599; H -0.654 1.886 2.530; H 0.917 1.092 2.849; H 0.815 2.866 2.771", "run_times": ["ωB97X-D3(BJ) relaxations of a neutral species, with its vibrations, and its single points in four functionals and with spin–orbit coupling, and its ions at that structure, its Hartree–Fock orbitals and its dipole in small fields, in PySCF (11 atoms): 1,038 s on 4 vCPUs (AMD EPYC).", "ωB97X-D3(BJ) single points of a neutral and its cation, with the neutral's Hartree–Fock orbitals and G0W0 levels, in PySCF (11 atoms): 101 s on 4 vCPUs (AMD EPYC)."]}